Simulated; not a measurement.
{"formula": "Pd3Pt2Ag3", "space_group": "Immm", "property": "Bader charges", "method": {"name": "r²SCAN, with Bader's analysis of the density", "program": "our DFT code", "known_error": "In our tests on over 100 crystals, our DFT code's and VASP's mean charges of an element differed by 0.01 e in the median, and by about 0.3 e at most, in perchlorates, where our DFT code's match a calculation with all the electrons."}, "notes": ["Sites are numbered by element in the order of the structure's list, and are given only where an element's atoms differ by 0.05 e or more.", "A Bader charge is not an oxidation state: in a salt it's usually smaller, and in an alloy it also counts how the atoms share the space.", "Our own script averages the atoms' charges, and gives any maximum of the density on a bond between two like atoms of a non-metal or metalloid to those atoms.", "Electrons between the atoms, as in an electride, count as an atom's unless the density has a maximum there.", "The values leave out spin–orbit coupling."], "values": {"mean_charges_e": {"Pd": -0.05, "Pt": -0.2, "Ag": 0.18}, "charges_of_unlike_sites_e": {"Pd1": -0.12, "Pd2": -0.01, "Ag1": 0.13, "Ag2": 0.21}, "mean_basin_volumes_Å3": {"Pd": 15.7, "Pt": 17.2, "Ag": 14.9}}, "structure": {"cell": {"a": 3.919, "b": 3.973, "c": 16.2}, "sites": [["Pd", "2a", 0, 0, 0], ["Pd", "4j", 0.5, 0, 0.1262], ["Pt", "4i", 0, 0, 0.2489], ["Ag", "2c", 0.5, 0.5, 0], ["Ag", "4j", 0.5, 0, 0.3757]], "relaxed_in": "r²SCAN", "starting_structure": "a calculated one from the Alexandria database"}, "ground_state": {"method": "r²SCAN", "program": "our DFT code", "energy_above_hull_meV_per_atom": 42, "magnetic_order": "none"}, "run_times": {"this_property": ["Our DFT code, r²SCAN single point with Bader charges (8 atoms, 675 k-points): 36 s on 4 vCPUs (AMD EPYC)."]}}